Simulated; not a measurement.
{"formula": "C23H14N2", "space_group": "P2_1", "property": "spin–orbit splittings at the band edges", "method": {"name": "r²SCAN with spin–orbit coupling", "program": "dft", "known_error": "In our tests on 11 semiconductors with no atom heavier than tellurium, r²SCAN's split-off energies were typically 5% under the measured ones (in Carrier and Wei, arXiv:cond-mat/0403409), while its gaps are usually too narrow, and its spin splittings have had only one test against measurement (Sakano et al., arXiv:1205.3005)."}, "notes": ["The bands, and so the gap, were made self-consistent with spin–orbit coupling, with no atom moved.", "Coordinates of k are in the reciprocal axes of the conventional cell."], "caution": "The crystal's structure or ground state is in some doubt; see the notes after the results.", "structure": {"cell": {"a": 12.999, "b": 3.752, "c": 15.272, "beta": 103.95}, "sites": [["C", "2a", 0.0009, 0, 0.3647], ["C", "2a", 0.0046, 0.9444, 0.2742], ["C", "2a", 0.0844, 0.9145, 0.4379], ["C", "2a", 0.0947, 0.794, 0.2573], ["C", "2a", 0.0994, 0.7057, 0.0898], ["C", "2a", 0.1388, 0.6866, 0.1829], ["C", "2a", 0.1625, 0.5881, 0.0343], ["C", "2a", 0.1757, 0.7589, 0.4217], ["C", "2a", 0.2426, 0.5432, 0.22], ["C", "2a", 0.2407, 0.9098, 0.7622], ["C", "2a", 0.2638, 0.4489, 0.0705], ["C", "2a", 0.2616, 0.5606, 0.3163], ["C", "2a", 0.277, 0.6215, 0.4678], ["C", "2a", 0.2787, 0.9239, 0.8542], ["C", "2a", 0.3043, 0.4249, 0.1628], ["C", "2a", 0.3013, 0.7518, 0.7071], ["C", "2a", 0.3192, 0.6109, 0.5644], ["C", "2a", 0.3284, 0.4998, 0.4014], ["C", "2a", 0.3787, 0.78, 0.8957], ["C", "2a", 0.4025, 0.606, 0.7493], ["C", "2a", 0.421, 0.4583, 0.601], ["C", "2a", 0.439, 0.6215, 0.844], ["C", "2a", 0.4614, 0.4537, 0.6921], ["H", "2a", 0.0212, 0.8136, 0.061], ["H", "2a", 0.0618, 0.5198, 0.7804], ["H", "2a", 0.0706, 0.6141, 0.6222], ["H", "2a", 0.0798, 0.9701, 0.5063], ["H", "2a", 0.1336, 0.607, 0.9616], ["H", "2a", 0.1649, 1.0257, 0.7292], ["H", "2a", 0.232, 0.0514, 0.8953], ["H", "2a", 0.3112, 0.3574, 0.0255], ["H", "2a", 0.3826, 0.3174, 0.1904], ["H", "2a", 0.4053, 0.3753, 0.4135], ["H", "2a", 0.4079, 0.7942, 0.9684], ["H", "2a", 0.4654, 0.3424, 0.5565], ["H", "2a", 0.4615, 0.8358, 0.279], ["H", "2a", 0.5152, 0.5023, 0.8753], ["N", "2a", 0.1722, 0.7111, 0.3321], ["N", "2a", 0.2611, 0.7495, 0.6166]], "relaxed_in": "r²SCAN+rVV10", "starting_structure": "a measured one from the Crystallography Open Database"}, "values": {"r²SCAN_gap_without_the_coupling_eV": 1.99, "r²SCAN_gap_with_the_coupling_eV": 1.99, "valence_top_at": "near k = (0.5, 0, −0.17)", "conduction_bottom_at": "near k = (0.08, 0.49, −0.51)", "valence_spin_splitting_meV": 0, "valence_spin_splitting_coefficient_α_eV_Å": "under 0.05", "conduction_spin_splitting_meV": 0}, "ground_state": {"method": "r²SCAN+rVV10", "program": "dft", "energy_above_hull_meV_per_atom": 184, "magnetic_order": "none"}, "notes_on_the_results": {"notes": ["Without the coupling, neither edge is a threefold level that lies clear of the other bands, so no split-off energy is given.", "Spins at the valence edge: the band's two branches lie within 1 meV of each other. Near the zone-boundary point k = (0.5, 0, 0) they have no splitting that is linear in k, or one with a coefficient under 0.05 eV Å.", "Spins at the conduction edge: the band's two branches lie within 1 meV of each other. At the zone-boundary point k = (0, 0.5, 0.5) the level is fourfold, or nearly, so no one linear coefficient describes it.", "The remaining notes are on the crystal's structure and ground state.", "Its volume ends 6% smaller than in the measured structure from which it began. The calculation leaves out thermal and zero-point expansion.", "In our tests on crystals of molecules, so narrow a gap in r²SCAN+rVV10 was typically 25 to 40% narrower than HSE06's, which may itself be too narrow."]}, "run_times": {"this_property": ["r²SCAN single point, 2 runs (78 atoms): 14 s (18 k-points) and 20 s (60 k-points) on 16 vCPUs.", "r²SCAN single point with band energies, 3 runs (78 atoms, 18 k-points): from 16 s (bands at 11 k-points) to 29 s (bands at 37 k-points) on 16 vCPUs (AMD EPYC), summing to 69 s.", "r²SCAN+SOC single point with band energies (78 atoms, 18 k-points, with a search for the band edges over many further k-points): 3.5 min on 16 vCPUs (Intel Xeon).", "Together these used 83 vCPU-minutes."]}}